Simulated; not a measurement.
{"formula": "Zn3BeTe4", "space_group": "P-43m", "property": "point defect", "of": {"defect": "interstitial H"}, "method": {"name": "DD-RSH-CAM supercell at one k-point, with the atoms held where r²SCAN+rVV10 left them after a search in PBEsol, and corrected for its size", "program": "VASP 6.6.1, with our DFT code for the band gap and the permittivities, and pydefect 0.10.1 for the correction", "known_error": "Hydrogen's levels were 0.13 eV from measured ones on average in eight semiconductors."}, "notes": ["Charges from +1 to −1 were calculated, in a supercell of 48 atoms whose images lie 10.3 Å apart. There, at one mean-value k-point, away from Γ, VASP relaxed ten defect structures with PBEsol, and then, with r²SCAN+rVV10, the best at each charge that the defect held. A relaxation stops, often at its first step in the second functional, once it is predicted to gain under 4 meV more in the first or 8 meV in the second, and that gain is counted. One that runs out of steps may have up to 50 meV left. The size correction (after Kumagai and Oba) uses a static permittivity of 9.8.", "VASP then ran DD-RSH-CAM on four of the defect's structures and on the perfect cell, with the atoms held. Those are the states that were stable in r²SCAN or might become so, and the hybrid hasn't tested any other charge. The valence-band top is the perfect cell's highest level, moved by r²SCAN's step from its k-point to the true top, and the gap of 3.2 eV is DD-RSH-CAM's by our DFT code. These values leave out spin–orbit coupling, which narrows the ground state's gap by 0.28 eV. DD-RSH-CAM's share of exact exchange falls from 100% at short range to 13% at long range, which is the inverse of the crystal's electronic permittivity, and is half way between at 0.4 Å.", "Only its likeliest places were calculated, so a lower one may have been missed. Only the nearest neighbours are listed, so longer bonds may be left out.", "The remaining notes are on the crystal's structure and ground state.", "The gap in r²SCAN+rVV10 is typically 20 to 30% too narrow, by our tests.", "With spin–orbit coupling a gap in r²SCAN+rVV10 is usually too narrow, so it needn't be nearer the real one than the gap without."], "caution": "Some of these results are doubtful; see the notes after them.", "structure": {"cell": {"a": 5.972}, "sites": [["Zn", "3c", 0, 0.5, 0.5], ["Be", "1a", 0, 0, 0], ["Te", "4e", 0.2393, 0.2393, 0.2393]], "relaxed_in": "r²SCAN+rVV10", "starting_structure": "a calculated one, made by putting other elements into a structure from the Materials Project or the Crystallography Open Database and relaxing it with the learned potential PET-OMat"}, "values": {"host_band_gap_eV": 3.15, "stable_charges": [1, -1], "transition_levels": [{"charges": "+1/-1", "above_valence_band_eV": 1.06, "below_conduction_band_eV": 2.1}]}, "ground_state": {"method": "r²SCAN+rVV10", "program": "our DFT code", "energy_above_hull_meV_per_atom": 12, "magnetic_order": "none"}, "notes_on_the_results": {"notes": ["As the Fermi level rises through the gap, the defect's charge goes from +1 to −1. (+1/−1) lies 1.06 eV above the valence-band top and 2.10 eV below the conduction-band bottom. It takes more than one electron at once (negative U), and there the charge 0 lies 0.54 eV higher.", "Counting from the valence-band top, the study from r²SCAN+rVV10's energies, in HSE06's gap of 2.8 eV, has (+1/−1) at 0.83 eV. That puts (+1/−1) 1.95 eV below HSE06's conduction-band bottom.", "At a charge of +1, it has 1 Te at 1.71 Å and 1 Zn at 1.94 Å. At a charge of −1, it has 1 Be at 1.36 Å, and one Be atom has moved 1.2 Å towards it.", "At a charge of +1, DD-RSH-CAM leaves a force of 0.7 eV/Å, net of any in the perfect cell, on an atom, so that state might gain up to some tenths of an eV by relaxing."]}, "run_times": {"this_property": ["Our DFT code, r²SCAN DFPT permittivity and Born charges with their ground state (8 atoms, 5×5×5 k-mesh, further k-points of its own for the field's response): 41 s on 4 vCPUs (Intel Xeon 6975P-C).", "Our DFT code, RPA@r²SCAN dielectric matrix at one q-point with its ground state (8 atoms, 4 k-points, 889 empty bands, 150 eV screening cutoff): 7 s on 16 vCPUs (AMD EPYC).", "Our DFT code, DD-RSH-CAM single point (8 atoms, 54 k-points): 14 s on 16 vCPUs (AMD EPYC).", "Our DFT code, r²SCAN single point, 2 runs (8 atoms): 6 s (54 k-points) and 8 s (256 k-points) on 4 vCPUs (AMD EPYC).", "Our DFT code, r²SCAN single point with band energies, 2 runs (8 atoms, 54 k-points): 5 s (bands at 4 k-points) and 8 s (bands at 19 k-points) on 4 vCPUs (AMD EPYC).", "Our DFT code, HSE06 single point (8 atoms, 54 k-points): 18 s on 16 vCPUs (AMD EPYC).", "Our DFT code, r²SCAN single point with band energies (8 atoms, 5×5×5 k-mesh, bands at 4 k-points): 9 s on 4 vCPUs (AMD EPYC).", "Our DFT code, r²SCAN DFPT Γ-point phonons, permittivity and Born charges with their ground state (8 atoms, 5×5×5 k-mesh, further k-points of its own for the field's response): 93 s on 4 vCPUs (Intel Xeon Platinum 8124M).", "pydefect, finite-size charge corrections, 19 runs: 2 to 3 s each on 4 vCPUs (Intel Xeon), summing to 41 s.", "Its runs, timed or not, include those on the perfect crystal, and the semilocal search for the defect's structures."]}}